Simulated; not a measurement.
{"material": "amorphous Ge₃₁In₁₈S₄₁Te₁₀", "nominal_atomic_percent": {"Ge": 31.0, "In": 18.0, "S": 41.0, "Te": 10.0}, "how_its_cells_were_made": "A learned potential (a NEP) cooled 6 melts of about 100 atoms (starting temperature 1200 K) at 0.7 K/ps, under 0.3 GPa, and another, PET-MAD, annealed them. VASP, in r²SCAN+rVV10 without spin, then relaxed each glass's atoms and volume at 0 K. The melts were cooled under a load, which was chosen to bring six trial glasses near their measured densities. So fast a quench leaves more disorder than a real glass has, and the composition may really crystallise or unmix.", "cell": "Number 5 of 6. One cell's values scatter about the glass's.", "atoms_in_the_cell": {"Ge": 31, "In": 18, "S": 41, "Te": 10}, "structure": {"method": "A learned potential's quench, last relaxed in r²SCAN+rVV10 by our DFT code.", "cubic_cell_side_angstrom": 13.63, "positions_angstrom": {"Ge": [[4.84, 1.55, 10.94], [11.61, 13.17, 1.88], [6.23, 11.92, 9.72], [10.21, 7.66, 13.03], [1.03, 11.0, 12.2], [10.84, 7.87, 10.51], [9.39, 1.09, 4.57], [13.27, 8.04, 11.08], [7.73, 11.1, 1.72], [13.47, 0.44, 10.45], [10.77, 0.07, 13.05], [5.62, 9.44, 11.86], [7.08, 8.04, 9.44], [7.01, 7.41, 6.88], [1.56, 1.57, 8.76], [8.03, 4.48, 11.8], [7.69, 2.06, 3.12], [4.12, 11.35, 1.34], [11.54, 1.49, 3.47], [13.54, 10.42, 8.23], [12.83, 5.93, 6.82], [2.0, 12.26, 0.47], [6.16, 0.95, 7.73], [2.69, 10.34, 10.38], [6.99, 13.13, 12.31], [9.3, 12.27, 4.95], [7.39, 1.11, 0.78], [0.6, 6.55, 1.94], [7.64, 8.15, 13.12], [7.11, 11.47, 6.13], [4.98, 7.78, 5.42]], "In": [[9.44, 0.43, 10.32], [9.31, 4.8, 8.03], [10.55, 9.48, 6.74], [10.51, 4.26, 1.24], [12.19, 4.33, 10.48], [11.54, 1.88, 7.54], [1.43, 0.53, 4.28], [1.53, 2.79, 12.54], [10.05, 6.27, 4.41], [5.58, 13.45, 4.98], [1.28, 8.18, 4.97], [4.47, 8.74, 2.1], [1.69, 5.57, 8.59], [4.17, 1.84, 1.82], [2.85, 4.59, 4.64], [3.01, 11.41, 6.86], [4.49, 6.01, 12.44], [5.27, 4.43, 8.11]], "S": [[12.3, 7.98, 5.75], [12.8, 2.26, 12.02], [2.18, 2.59, 3.12], [10.21, 5.3, 12.56], [0.63, 5.71, 4.27], [8.14, 6.02, 9.94], [9.39, 1.98, 0.02], [2.66, 0.7, 13.47], [11.35, 6.33, 8.81], [7.28, 8.74, 1.71], [11.08, 11.83, 6.23], [9.19, 1.86, 6.66], [3.08, 7.42, 6.56], [1.73, 8.57, 2.56], [5.87, 2.73, 0.29], [7.74, 12.81, 8.09], [13.49, 3.27, 8.43], [5.23, 11.59, 12.92], [12.44, 3.09, 2.19], [6.46, 2.67, 9.44], [10.95, 4.59, 6.03], [4.88, 13.11, 2.49], [3.2, 0.06, 5.93], [4.53, 13.51, 9.2], [0.9, 10.49, 5.99], [0.08, 9.12, 13.02], [12.89, 1.31, 5.28], [3.96, 8.39, 13.15], [1.19, 8.66, 9.46], [3.3, 3.59, 6.87], [6.85, 5.96, 13.3], [8.67, 8.18, 5.45], [4.85, 9.76, 4.46], [5.7, 2.26, 4.15], [7.2, 5.11, 6.56], [11.79, 13.52, 9.0], [10.14, 3.08, 9.64], [1.59, 11.94, 8.95], [2.8, 2.88, 10.33], [0.19, 5.89, 11.58], [12.83, 12.23, 11.69]], "Te": [[4.93, 6.04, 3.4], [4.43, 6.57, 9.72], [5.04, 10.07, 8.12], [0.38, 12.14, 2.58], [9.03, 11.47, 12.94], [2.79, 4.66, 0.52], [11.35, 7.12, 2.13], [9.57, 9.83, 9.31], [10.29, 10.99, 2.82], [8.25, 4.63, 2.79]]}}, "density": {"method": "The volume that VASP's r²SCAN+rVV10 gave after the learned potential's quench.", "known_error": "It was about 4% under the measured density in 32 chalcogenide glasses and films.", "g_per_cm3": 4.53}, "thermal_conductivity": {"method": "Calculated by the harmonic theory of Allen and Feldman, in r²SCAN+rVV10 without spin, by our plane-wave PAW DFT code. That relaxed the cell's atoms again at its volume, to 0.003 eV/Å, and found its force constants by perturbation theory, at 300 eV and Γ. They were interpolated to 4×4×4 wavevectors, with the long-ranged forces of the Born charges. A mode's diffusivity sums its couplings to the others by the heat flux, and we gave that sum's delta function a Gaussian's standard deviation of 0.49 meV, which is four spacings of the lower half of the modes. The modes have Bose–Einstein statistics, and the structure is frozen at every temperature. Anharmonicity, the long free paths of sound waves, any electrons' heat and a film's interfaces are left out.", "known_error": "It usually reads low, and it failed its check on changes. For about 35 chalcogenide glasses and films at room temperature, it gave a median of about 0.75 of the measured value, and 0.6 to 1.15 for eight in ten. Most bulk selenides read about 0.7, as did Ge₂Sb₂Te₅, the best-measured film, while one laboratory's films and two Te-rich glasses mostly read high. It followed the changes among bulk Ge–Ga–Se glasses, but among like tellurides it did worse than assuming none. Other temperatures are unchecked, and many such glasses soften or crystallise below 600 K.", "at_300_k_w_per_m_k": 0.223, "along_x_y_and_z_at_300_k_w_per_m_k": [0.234, 0.212, 0.223], "by_temperature_w_per_m_k": {"100 K": 0.188, "150 K": 0.207, "200 K": 0.216, "250 K": 0.22, "300 K": 0.223, "400 K": 0.226, "500 K": 0.227, "600 K": 0.228}}, "dielectric_response": {"method": "Perturbation theory in r²SCAN+rVV10 by our DFT code, on one shifted k-point, with the ions' part from the harmonic modes at Γ. One soft mode can dominate that part in a cell.", "known_error": "These weren't checked against measurements, and defect levels in a quenched cell's gap can inflate them. In 99 chalcogenide cells the electronic constant was a median 6% above that of a method in VASP, and the static one 9%. In this cell, the program warned that the k-points may be too few for this response.", "electronic_dielectric_constant": 11.2, "static_dielectric_constant": 23.5, "mean_born_charges_e": {"Ge": 1.94, "In": 3.26, "S": -2.4, "Te": -2.03}}, "run_times": ["r²SCAN+rVV10 relaxation, perturbation theory with a field and Allen–Feldman sums in our DFT code (100 atoms): 646 s on 16 vCPUs (AMD EPYC)."]}